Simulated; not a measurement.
{"formula": "V3W", "space_group": "Immm", "property": "Bader charges", "method": {"name": "r²SCAN, with Bader's analysis of the density", "program": "our DFT code", "known_error": "In our tests on over 100 crystals, our DFT code's and VASP's mean charges of an element differed by 0.01 e in the median, and by about 0.3 e at most, in perchlorates, where our DFT code's match a calculation with all the electrons."}, "notes": ["Sites are numbered by element in the order of the structure's list, and are given only where an element's atoms differ by 0.05 e or more.", "A Bader charge is not an oxidation state: in a salt it's usually smaller, and in an alloy it also counts how the atoms share the space.", "Our own script averages the atoms' charges, and gives any maximum of the density on a bond between two like atoms of a non-metal or metalloid to those atoms.", "Electrons between the atoms, as in an electride, count as an atom's unless the density has a maximum there.", "The values leave out spin–orbit coupling."], "structure": {"cell": {"a": 3.038, "b": 4.304, "c": 8.511}, "sites": [["V", "2a", 0, 0, 0], ["V", "4j", 0.5, 0, 0.2517], ["W", "2c", 0.5, 0.5, 0]], "relaxed_in": "r²SCAN", "starting_structure": "a calculated one, made by putting other elements into a structure from the Materials Project or the Crystallography Open Database and relaxing it with the learned potential PET-OMat"}, "values": {"mean_charges_e": {"V": 0.41, "W": -1.24}, "charges_of_unlike_sites_e": {"V1": 0.45, "V2": 0.4}, "mean_basin_volumes_Å3": {"V": 11.8, "W": 20.3}}, "ground_state": {"method": "r²SCAN", "program": "our DFT code", "energy_above_hull_meV_per_atom": 4, "magnetic_order": "none"}, "run_times": {"this_property": ["Our DFT code, r²SCAN single point with Bader charges (4 atoms, 3,840 k-points): 24 s on 4 vCPUs (AMD EPYC)."]}}